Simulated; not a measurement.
{"formula": "YGe", "space_group": "I4_1/amd", "property": "plasma frequency and Fermi velocity", "method": {"name": "r²SCAN", "program": "The DFT code and BoltzTraP2 26.3.1", "known_error": "In our tests on 28 metals, its plasma frequencies missed the measured ones by 13% in the median and were mostly too high, most of all in the magnets Fe and FeSn, at 1.7 and 2.6 times the measured."}, "notes": ["BoltzTraP2 interpolated the bands from 273 irreducible k-points. The sums over the Fermi surface are at 300 K, without spin–orbit coupling. The plasma frequency is Drude's, unscreened. All electrons are taken to have one mean free path λ, which isn't calculated. Correlations that make electrons heavier are left out.", "These are the figures of the magnetic order that is given, and can change much with that order."], "caution": "The crystal's structure or ground state is in some doubt; see the notes after the results.", "structure": {"origin_choice": 2, "cell": {"a": 4.117, "c": 21.561}, "sites": [["Y", "8e", 0, 0.25, 0.0691], ["Ge", "8e", 0, 0.25, 0.2073]], "relaxed_in": "r²SCAN", "starting_structure": "a calculated one from the Alexandria database"}, "values": {"plasma_frequency_eV": 2.83, "rms_fermi_velocity_1e5_m_per_s": 3.23, "resistivity_times_mean_free_path_1e-16_ohm_m2": 22.1, "lowest_plasma_frequency_eV": 2.31, "highest_plasma_frequency_eV": 3.06, "resistivity_times_mean_free_path_along_best_axis_1e-16_ohm_m2": 19.2, "resistivity_times_mean_free_path_along_worst_axis_1e-16_ohm_m2": 31.9, "spin_polarisation_of_current_percent": 13}, "ground_state": {"method": "r²SCAN", "program": "dft", "energy_above_hull_meV_per_atom": 29, "magnetic_order": "ferromagnetic", "kind_of_order_is_decided_in_this_method": false}, "notes_on_the_results": {"notes": ["The plasma frequency is 3.06 eV in the ab plane and 2.31 along c, with a root mean square of 2.83.", "The resistivity times λ is 19.2 × 10⁻¹⁶ Ω m² in the ab plane and 31.9 along c, with a harmonic mean of 22.1.", "The mean plasma frequency is 2.13 eV for the majority spin and 1.87 eV for the minority spin, which add in squares. In these sums the two spins have 0.41 and 0.26 states per eV and atom, with root-mean-square velocities of 3.13 and 3.39 × 10⁵ m/s. With one relaxation time, the current's spin polarisation is 13%, in favour of the majority spin.", "The remaining notes are on the crystal's structure and ground state.", "The crystal lies 29 meV per atom above another structure of this formula, one from the Materials Project in space group Cmcm.", "The magnetic order is undecided, since the lowest states are too close to rank with confidence. DFT often gives a metal weak moments that the real one lacks, so this one's may not be real."]}, "run_times": {"this_property": ["r²SCAN single point with band energies, 5 runs (8 atoms, 576 k-points, spin-polarised): from 13 s (bands at 60 k-points) to 24 s (bands at 320 k-points) on 16 vCPUs (AMD EPYC), summing to 94 s.", "BoltzTraP2, band interpolation and Boltzmann transport, 3 runs (8 atoms, 10 bands): from 4 s (60 irreducible k-points) to 5 s (273 irreducible k-points) on 4 vCPUs (AMD EPYC), summing to 13 s.", "Together these used 26 vCPU-minutes."]}}